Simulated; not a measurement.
{"formula": "PbZrO3", "space_group": "Amm2", "property": "core-level shift in X-ray photoemission", "of": {"line": "Zr 3d", "reference": "zirconium, in space group 194"}, "method": {"name": "r²SCAN without spin–orbit coupling, with a core electron taken out of one atom in a supercell of 40 atoms, and the valence electrons relaxed (ΔSCF). Our own script subtracts the reference crystal's result", "program": "VASP 6.6.1, with our DFT code and pydefect 0.10.1 for a charged supercell's images", "known_error": "In our tests on 16 lines of oxides with a gap, 11 shifts were 0.4 to 1.5 eV above the measured ones, by 1.1 on average, and the others, which were Ti's and those of the narrow-gap Bi₂O₂Se, were up to 0.8 below them."}, "notes": ["The hole leaves the supercell charged. The screening part includes a correction of +0.45 eV for its periodic images, with the electrons' permittivity of 5.3 to 5.7 that our DFT code gives in r²SCAN.", "Counted from the valence band's top, as the known error's measurements of such crystals are too, a shift tells as much of that top as of the atom's charge. Counted from the Fermi level, as most spectra are, the line would lie higher by up to that top's real distance from the conduction band. The top is r²SCAN's, whose error differs between kinds of state, so a small shift between two crystals with unlike tops may be the functional's.", "A positive shift is a higher binding energy than the reference's. The initial-state part is from the level's depth in the ground state, and the screening part is positive where the hole is screened less well than in the reference. Satellites, vibrations and surfaces are left out.", "The level's depth is from the crystal's own cell, and the screening part from two runs of the supercell with the same settings, with the hole and without. There the hole's atom is a species of its own, and the others may have softer PAW files.", "The reference was calculated at its measured structure.", "The remaining notes are on the crystal's structure and ground state.", "A real form can lie above another if it is made at high pressure or temperature. DFT can also misrank two forms, as r²SCAN puts rutile above anatase, and hcp Co above bcc.", "The gap in r²SCAN is typically 20 to 30% too narrow, by our tests.", "With spin–orbit coupling a gap in r²SCAN is usually too narrow, so it needn't be nearer the real one than the gap without."], "caution": "The crystal's structure or ground state is in some doubt; see the notes after the results.", "values": {"binding_energy_from_the_valence_band_top_eV": 179.47, "binding_energy_shift_eV": 0.67, "initial_state_part_eV": -1.41, "screening_part_eV": 2.07, "counted_from": "the valence band's top", "reference_counted_from": "the Fermi level"}, "structure": {"cell": {"a": 4.134, "b": 5.894, "c": 6.024}, "sites": [["Pb", "2a", 0, 0, 0], ["Zr", "2b", 0.5, 0, 0.4408], ["O", "2a", 0, 0, 0.389], ["O", "4e", 0.5, 0.2342, 0.1516]], "relaxed_in": "r²SCAN", "starting_structure": "a calculated one from the Materials Project"}, "ground_state": {"method": "r²SCAN", "program": "our DFT code", "energy_above_hull_meV_per_atom": 41, "magnetic_order": "none"}, "notes_on_the_results": {"notes": ["The remaining notes are on the crystal's structure and ground state.", "Another structure of this formula, a measured one (COD 2003071) in space group Pbam, lies 8 meV per atom below the crystal."]}, "run_times": {"this_property": ["Our DFT code, r²SCAN DFPT permittivity and Born charges with their ground state (5 atoms, 128 k-points, further k-points of its own for the field's response): 14 s on 4 vCPUs (AMD EPYC).", "pydefect, image-charge correction: 2 s on 4 vCPUs (AMD EPYC).", "Its runs, timed or not, include those on its reference."]}}